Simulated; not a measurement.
{"material": "amorphous SiO₂/largely crystalline HfO₂ with an oxide layer of 50% Dy and 50% Zr, at 3.6×10¹⁴ cations/cm²", "family": "thinner and thicker dipole layers between amorphous silica and largely crystalline hafnia", "design": {"dopant": "Dy", "codopant": "Zr", "share": 50, "cations": 4}, "added_cations_1e14_per_cm2": {"Dy": 1.81, "Zr": 1.81}, "method": "Learned potentials made this structure. NEP89 quenched the two films, and PET-MAD relaxed them, and then, with every mass set to 25 u, melted the middle of the stack at 5000 K, held it at 3200 K for 4.5 ps, cooled it to 1400 K in 9 ps and then to 100 K, and relaxed it. r²SCAN in our DFT code at 500 eV (PAW, Γ point, dipole correction) then relaxed it for up to 12 steps, towards 0.12 eV/Å. Atoms tagged 0 stayed where the potentials put them, and those tagged 2 moved as one body. The undoped stacks' and crystalline oxides' values were calculated beforehand in our DFT code, with the same PAW files. A threshold shift is the vacuum step of a blank, which is the same stack with a layer of HfO₂, less this stack's. The learned potential is poor for open 4f shells, so it melted Y in place of Dy, and only the DFT relaxation tells the two apart. There Dy is trivalent, with its 4f electrons held in the core, so their levels are left out of the gap. The blank's layer has as many cations as this one. What HSE06 adds to the blank is taken from a blank with eight. No cell was tested for whether bonds still join the silica to the hafnia.", "check_against_measurements": "At this dose the method failed its check. With La, Al and Y, mean shifts from the blank were 0.165 V off, where predicting no shift gives 0.166, though the three came out in the measured order. From the stack with no layer, which wasn't the check's zero, they were 0.05 V off. The measured values were interpolated or scaled from other doses, and the other elements and quantities are unchecked at this one. Measured with Dy alone, in other stacks: about −0.25 V from a 1 nm cap, of which an unknown share reached the interface (Van Elshocht et al., Journal of Vacuum Science and Technology B 27, 209, 2009). No measured shift was compared for Zr.", "limits": "There is no silicon channel, gate metal or fixed charge, and the layer was put at the interface by hand. The potentials have no explicit long-range electrostatics. PET-MAD's energies favour large dipoles more than r²SCAN's do, so it probably exaggerates differences between layers. The slab's free faces can set its gap. The melt's height is fixed by an assumed volume for each oxide, which the added thickness mostly repeats.", "note": "This is one small glass. Its step scatters from glass to glass by 0.6 to 1.2 V, depending on the layer, so only the mean of many is a prediction. A state's shares are as our DFT code divides it among the atoms, and another division would give other shares.", "caution": "Some of these results are doubtful; see the notes after them.", "zero_of_the_shifts": "The blank only adds HfO₂ to HfO₂, which should shift nothing, yet its vacuum step lies 0.21 ± 0.05 V from that of the stack with no layer, for an unknown cause. So the zero of these shifts is unsure by about that much, and those from the blank were mostly more negative than the measured ones. This layer's mean shift is negative from the blank and positive from the stack with no layer, so the calculation doesn't show which way it moves a threshold.", "threshold_shift_of_all_cells_V": {"mean": -0.064, "standard_error": 0.065, "cells": 128, "mean_from_the_stack_with_no_layer": 0.15}, "r2SCAN": {"vacuum_step_hafnia_less_silica_eV": -1.442, "slab_gap_eV": 4.256, "highest_filled_state_shares": {"O": 0.95, "Si": 0.0, "Hf": 0.04, "Dy": 0.01, "Zr": 0.01}, "lowest_empty_state_shares": {"O": 0.39, "Si": 0.0, "Hf": 0.61, "Dy": 0.0, "Zr": 0.0}, "threshold_shift_V": -0.226, "largest_force_left_eV_per_angstrom": 0.098, "dopants": {"Dy": {"effective_coordination_number": 5.16, "oxygen_bond_angstrom": 2.281, "share_of_its_oxygens_on_Si": 0.33, "share_of_its_oxygens_on_Hf": 0.67}, "Zr": {"effective_coordination_number": 4.85, "oxygen_bond_angstrom": 2.038, "share_of_its_oxygens_on_Si": 0.45, "share_of_its_oxygens_on_Hf": 0.64}}, "Si_O_Si_bridges": 44, "oxygens_on_one_Si": 8, "O_O_bonds": 0}, "structure_from_the_learned_potentials": {"cell_angstrom": [10.5, 10.5, 28.0], "elements": "O O O Si O O Si O O Si Si Si O O Si Si O Si O Si O Si Si Si O O Si O Si O O O Si Si O O Si O O Si O O Si O O O O O O O O O O Si O Si Si O O Si O O O O O O O O Si O O O O O O O Hf Hf Hf Hf Hf Hf O Hf O Hf O O O O Hf O Hf O O O Hf O O Hf O O O O O O Hf Hf O O O O Hf Hf O O O O O O O O O O Hf O O O O O Hf Hf Hf Hf O Hf O Hf O O O O O Hf O O O O O O Dy Zr Zr Dy O", "tags": "10010000100000111011110111110010001010000100001011110011000110000111010121122221211111121222112222112211111121212121211121222121221122221212122111111111111", "positions_angstrom": [[0.917, 0.822, 12.966], [1.394, 6.51, 7.548], [8.62, 4.161, 5.291], [0.47, 6.543, 11.234], [8.257, 10.079, 8.83], [5.277, 7.773, 5.763], [3.845, 8.242, 6.331], [9.301, 0.424, 6.729], [5.377, 8.093, 10.387], [4.896, 7.31, 9.041], [1.675, 0.043, 8.916], [8.517, 4.153, 8.419], [9.757, 8.275, 7.462], [2.667, 0.768, 7.879], [8.3, 10.178, 10.478], [6.924, 2.444, 11.18], [5.635, 2.409, 12.163], [6.628, 7.547, 6.616], [4.12, 6.0, 9.616], [2.237, 0.496, 12.03], [4.101, 2.016, 10.049], [5.968, 8.507, 14.544], [4.367, 3.67, 6.334], [6.569, 7.844, 11.487], [9.635, 10.483, 11.362], [9.666, 5.704, 11.799], [8.214, 5.19, 11.276], [0.909, 7.476, 12.521], [2.022, 5.938, 6.166], [6.277, 7.185, 8.183], [7.817, 8.722, 10.974], [3.202, 4.806, 6.199], [3.911, 0.792, 6.869], [8.727, 9.536, 7.38], [6.471, 2.838, 9.656], [3.847, 7.892, 7.934], [9.812, 0.352, 12.969], [3.892, 2.138, 5.911], [4.679, 3.568, 7.923], [0.535, 7.675, 8.269], [0.061, 2.708, 6.46], [7.882, 3.649, 11.759], [7.195, 4.681, 5.961], [7.486, 8.92, 6.549], [1.434, 8.998, 8.513], [0.747, 5.16, 5.449], [9.531, 9.612, 13.935], [3.81, 9.864, 6.088], [0.085, 7.237, 9.796], [7.383, 0.912, 11.001], [6.166, 8.393, 12.938], [3.035, 1.874, 12.434], [7.202, 4.192, 7.499], [10.064, 4.243, 6.11], [7.053, 6.278, 11.608], [3.358, 5.622, 11.011], [5.148, 2.332, 8.851], [7.341, 6.294, 5.9], [0.371, 0.977, 8.715], [4.151, 2.632, 11.554], [1.973, 0.305, 10.46], [2.702, 7.331, 5.576], [9.688, 4.899, 7.562], [8.979, 2.593, 8.536], [5.714, 4.137, 5.483], [1.734, 5.584, 10.856], [3.829, 4.177, 11.487], [8.323, 5.067, 9.688], [9.943, 1.676, 7.584], [3.746, 6.658, 12.164], [5.21, 1.019, 7.865], [3.137, 9.719, 12.336], [9.957, 0.647, 22.709], [0.856, 9.021, 16.948], [9.957, 1.621, 18.785], [1.208, 3.04, 20.693], [2.96, 4.457, 21.174], [1.207, 1.795, 22.281], [8.213, 7.039, 22.284], [10.138, 5.274, 17.207], [6.46, 4.458, 21.174], [8.164, 2.903, 18.56], [2.868, 4.171, 14.922], [8.183, 8.058, 18.604], [8.321, 9.445, 17.141], [2.926, 8.748, 16.232], [6.582, 6.95, 18.114], [8.219, 8.289, 20.702], [10.068, 3.899, 15.189], [1.209, 5.568, 20.894], [9.96, 9.704, 21.187], [1.211, 8.289, 20.701], [1.406, 2.679, 18.521], [6.504, 9.466, 19.011], [9.963, 8.336, 22.664], [2.959, 8.338, 22.657], [8.209, 1.792, 22.279], [2.957, 3.09, 22.649], [4.703, 9.648, 17.151], [6.582, 5.496, 16.357], [9.958, 3.088, 22.654], [4.708, 0.319, 20.89], [2.876, 8.815, 18.89], [6.474, 7.154, 15.284], [6.267, 1.796, 18.032], [2.975, 4.275, 19.063], [4.841, 8.18, 18.557], [2.906, 5.364, 16.466], [4.711, 5.572, 20.886], [1.407, 6.334, 17.615], [6.456, 3.089, 22.645], [4.855, 4.557, 16.965], [2.957, 9.706, 21.183], [6.583, 0.027, 17.062], [2.964, 5.895, 22.702], [6.52, 4.088, 19.141], [8.211, 0.316, 20.895], [9.984, 9.429, 19.085], [1.884, 9.329, 14.659], [9.703, 6.804, 18.704], [2.958, 0.649, 22.705], [8.184, 4.299, 17.087], [1.206, 0.317, 20.896], [4.706, 3.046, 20.691], [6.458, 9.707, 21.183], [4.334, 8.512, 14.7], [6.46, 5.896, 22.702], [3.187, 1.83, 18.367], [8.214, 3.04, 20.693], [8.211, 5.569, 20.89], [10.013, 0.238, 17.365], [4.682, 3.172, 18.558], [4.707, 1.795, 22.275], [4.712, 7.042, 22.281], [9.959, 5.894, 22.707], [9.96, 4.455, 21.179], [8.396, 1.532, 16.639], [1.21, 7.04, 22.285], [3.95, 7.102, 17.133], [6.462, 8.338, 22.654], [2.247, 6.946, 15.206], [4.71, 8.294, 20.698], [6.456, 0.649, 22.703], [0.974, 7.95, 18.676], [9.926, 4.138, 18.991], [0.996, 1.386, 16.682], [9.042, 1.665, 13.582], [1.342, 3.968, 16.985], [6.926, 4.224, 14.861], [6.488, 9.917, 15.158], [0.035, 7.962, 14.774], [2.869, 8.033, 13.274], [8.4, 2.939, 15.031], [1.404, 2.712, 14.937], [9.352, 6.632, 16.02]]}, "structure_after_r2SCAN": {"cell_angstrom": [10.5, 10.5, 28.0], "elements": "O O O Si O O Si O O Si Si Si O O Si Si O Si O Si O Si Si Si O O Si O Si O O O Si Si O O Si O O Si O O Si O O O O O O O O O O Si O Si Si O O Si O O O O O O O O Si O O O O O O O Hf Hf Hf Hf Hf Hf O Hf O Hf O O O O Hf O Hf O O O Hf O O Hf O O O O O O Hf Hf O O O O Hf Hf O O O O O O O O O O Hf O O O O O Hf Hf Hf Hf O Hf O Hf O O O O O Hf O O O O O O Dy Zr Zr Dy O", "tags": "10010000100000111011110111110010001010000100001011110011000110000111010121122221211111121222112222112211111121212121211121222121221122221212122111111111111", "positions_angstrom": [[1.011, 0.548, 12.966], [1.394, 6.51, 7.548], [8.62, 4.161, 5.291], [0.464, 6.439, 11.161], [8.257, 10.079, 8.83], [5.277, 7.773, 5.763], [3.845, 8.242, 6.331], [9.301, 0.424, 6.729], [5.367, 8.064, 10.387], [4.896, 7.31, 9.041], [1.675, 0.043, 8.916], [8.517, 4.153, 8.419], [9.757, 8.275, 7.462], [2.667, 0.768, 7.879], [8.306, 10.097, 10.477], [6.934, 2.368, 11.165], [5.641, 2.338, 12.141], [6.628, 7.547, 6.616], [4.138, 5.959, 9.557], [2.335, 0.361, 12.008], [4.11, 1.954, 10.031], [5.895, 8.154, 14.459], [4.367, 3.67, 6.334], [6.582, 7.736, 11.432], [9.651, 10.322, 11.381], [9.689, 5.588, 11.78], [8.223, 5.096, 11.276], [0.882, 7.391, 12.423], [2.022, 5.938, 6.166], [6.277, 7.185, 8.183], [7.821, 8.626, 10.922], [3.202, 4.806, 6.199], [3.911, 0.792, 6.869], [8.727, 9.536, 7.38], [6.486, 2.787, 9.654], [3.847, 7.892, 7.934], [9.899, 0.12, 12.981], [3.892, 2.138, 5.911], [4.679, 3.568, 7.923], [0.535, 7.675, 8.269], [0.061, 2.708, 6.46], [7.915, 3.55, 11.752], [7.195, 4.681, 5.961], [7.486, 8.92, 6.549], [1.434, 8.998, 8.513], [0.747, 5.16, 5.449], [9.592, 9.406, 13.978], [3.81, 9.864, 6.088], [0.061, 7.186, 9.766], [7.422, 0.844, 11.031], [6.172, 8.225, 12.882], [3.057, 1.761, 12.41], [7.202, 4.192, 7.499], [10.064, 4.243, 6.11], [7.056, 6.175, 11.582], [3.361, 5.531, 10.928], [5.148, 2.332, 8.851], [7.341, 6.294, 5.9], [0.371, 0.977, 8.715], [4.153, 2.554, 11.541], [1.989, 0.228, 10.459], [2.702, 7.331, 5.576], [9.688, 4.899, 7.562], [8.979, 2.593, 8.536], [5.714, 4.137, 5.483], [1.733, 5.496, 10.763], [3.825, 4.09, 11.416], [8.317, 5.04, 9.692], [9.943, 1.676, 7.584], [3.773, 6.544, 12.082], [5.21, 1.019, 7.865], [3.262, 9.609, 12.297], [9.871, -0.04, 22.463], [0.786, 8.572, 16.776], [9.9, 1.0, 18.629], [1.122, 2.353, 20.447], [2.874, 3.77, 20.929], [1.122, 1.108, 22.035], [8.128, 6.352, 22.038], [10.022, 4.794, 17.081], [6.374, 3.772, 20.928], [8.028, 2.382, 18.311], [2.599, 3.797, 14.532], [8.24, 7.408, 18.193], [8.241, 9.033, 16.911], [2.874, 8.2, 16.143], [6.548, 6.284, 17.948], [8.133, 7.602, 20.456], [9.881, 3.815, 15.103], [1.124, 4.881, 20.648], [9.875, 9.017, 20.941], [1.125, 7.602, 20.455], [1.299, 2.11, 18.245], [6.478, 8.759, 18.773], [9.878, 7.649, 22.418], [2.873, 7.651, 22.411], [8.123, 1.106, 22.033], [2.872, 2.403, 22.404], [4.652, 9.016, 17.041], [6.246, 5.081, 16.214], [9.872, 2.402, 22.409], [4.623, -0.368, 20.644], [2.819, 8.049, 18.534], [6.442, 6.796, 15.157], [6.152, 1.219, 17.89], [2.851, 3.63, 18.852], [4.847, 7.482, 18.345], [2.771, 4.845, 16.127], [4.625, 4.885, 20.64], [1.321, 5.854, 17.279], [6.371, 2.402, 22.399], [4.633, 3.866, 16.68], [2.871, 9.019, 20.937], [6.454, -0.524, 16.97], [2.878, 5.208, 22.457], [6.382, 3.499, 18.889], [8.125, -0.371, 20.649], [9.863, 8.793, 18.828], [1.867, 8.996, 14.619], [9.717, 6.14, 18.747], [2.873, -0.038, 22.46], [7.978, 3.906, 16.889], [1.121, -0.37, 20.65], [4.621, 2.358, 20.445], [6.373, 9.02, 20.937], [4.271, 8.107, 14.596], [6.375, 5.208, 22.456], [3.061, 1.208, 18.065], [8.129, 2.353, 20.447], [8.126, 4.882, 20.645], [9.906, -0.241, 17.138], [4.534, 2.553, 18.308], [4.622, 1.108, 22.029], [4.626, 6.355, 22.035], [9.874, 5.207, 22.461], [9.875, 3.768, 20.933], [8.322, 1.216, 16.496], [1.125, 6.354, 22.039], [4.098, 6.402, 16.792], [6.376, 7.65, 22.409], [2.139, 6.564, 14.993], [4.624, 7.607, 20.453], [6.371, -0.038, 22.457], [0.858, 7.377, 18.452], [9.847, 3.508, 18.687], [0.807, 0.981, 16.411], [9.282, 1.504, 13.621], [1.267, 3.477, 16.749], [6.741, 3.893, 14.67], [6.364, 9.588, 15.047], [0.0, 7.639, 14.748], [2.816, 7.9, 13.139], [8.25, 2.722, 14.973], [1.076, 2.375, 14.685], [9.195, 6.54, 16.349]]}, "notes_on_the_results": {"known_limit": "Where our DFT code holds a lanthanide's 4f shell in the core, it uses pslibrary's PAW files with an added f projector. That projector was set by agreement with VASP, so a repeat in VASP isn't wholly independent. "}, "run_times": ["melt and quench of 2 cells with the learned potential PET-MAD, 64 runs (155 atoms): 1,913 to 5,503 s each on 4 vCPUs (AMD EPYC, Intel Xeon).", "r²SCAN relaxation in our DFT code, 128 runs (155 atoms): 96 to 713 s each on 16 vCPUs (AMD EPYC, Intel Xeon).", "HSE06 single point in our DFT code, 4 runs (155 atoms): 552 to 812 s each on 16 vCPUs (AMD EPYC)."]}